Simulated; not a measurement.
{"property": "formation energy and charge levels of a defect in a 2D semiconductor or insulator", "host": "monolayer WSe₂ (2H) under 2% biaxial compression", "formula": "WSe2", "defect": "an interstitial of W inside the layer", "symbol": "W_i", "series": ["Interstitials in monolayer WSe₂ under 2% biaxial compression, with what is put in changing", "W_i in monolayer WSe₂, with the biaxial strain changing"], "method": "Plane-wave PAW DFT in our DFT code, on a free-standing monolayer that repeats only in its plane, with no symmetry and no vibrations. r²SCAN+rVV10 made 100 rough relaxations in a cell of 48 sites at one k-point, from different sites, remade bonds, random moves and net spins, and from the lowest neutral shapes among 120 relaxations in the learned potential PET-MAD and in another. r²SCAN+rVV10 relaxed the lowest few at each charge in the main cell of 108 sites at Γ, and HSE06, which has no dispersion here, relaxed the lowest few of those, and each charge's shape at the next. r²SCAN+rVV10 also tried HSE06's lowest. rev-vdW-DF2 relaxed only r²SCAN+rVV10's lowest, or failing that HSE06's. Each of these three functionals has its own lattice, which is strained and held. Forces were brought under 0.025 eV/Å. The charges from −2 to +2 were tried. The screened hybrid is a single point on HSE06's structure. It is r²SCAN with a share of exact exchange that follows the sheet's calculated screening, from 7% at short range to 100% at long range. Spin–orbit coupling is only in the values that name it, which are single points with any moment along the normal. Each listed charge's lowest state in the main cell was tested by our DFT code's search for lower electronic states. A charged cell is corrected to a lone defect by our own form of the dielectric-slab correction (after Komsa and others, Phys. Rev. X 4, 031044), with r²SCAN+rVV10's static polarisabilities and the far atoms' potentials.", "lab_check_and_known_error": "This kind missed its lab check for levels, sites and ionisation energies, and passed it for the type of doping. The levels were measured by tunnelling in Mo and W dichalcogenides on substrates, while these sheets are free, and are themselves uncertain by 0.1 to 0.35 eV. With spin–orbit shifts added, HSE06's one-electron levels missed 21 measured depths by 0.30 eV on average (14% of the gap, against a mark of 10%), mostly by being shallower, and ordered 87% of clearly different pairs rightly. Its charge transition levels missed 12 by 0.29 eV (15%), the screened hybrid's by 0.27 (14%), and both ordered only 55% rightly. HSE06 had the measured type of doping in 24 of 26 cases, and the site, shape or spin in 10 of 14, some of them measured on thicker crystals, and two hosts' ionisation energies missed by 3% on average. Before doubtful measurements were set aside those were 25 of 29, 10 of 15 and, for three hosts, 6%. No formation energy was checked against a measurement. In r²SCAN+rVV10, and mostly in Mo and W dichalcogenides, a cell about twice as large moved formation energies and levels by 0.02 eV on average (under 1% of the mean energy or gap), though a shallow carrier's can move by 0.2. In that functional VASP repeated 49 formation energies to 0.02 eV on average (0.7% of their mean size), and 99 levels to under 0.01 eV (0.3% of the gap). In 59 cases from across this kind, a search with three times the starts found an HSE06 state that was over 0.1 eV lower (4% of a typical gap) at 10 of 195 charges, by up to 0.85 eV, though at none in a Mo or W dichalcogenide.", "definitions": "A defect counts as named while its guests stay near their sites and no other atom leaves its own by most of a bond. Other defects of the same atoms, such as swaps, weren't searched in full. Charge transition levels are thermodynamic, between the lowest shapes and spins found at each charge, and include the weakly screened energy of charging a sheet in vacuum. Of the band gaps, only the screened hybrid's and G₀W₀'s have that energy too, so a level just beyond another method's edge (a negative depth) can be inside a free sheet's gap. The screened hybrid's depths can be a few tenths of an eV too large, as its gap is mostly wider than G₀W₀'s and lacks spin–orbit coupling. A substrate or a dielectric would narrow the gap, and make donors and acceptors shallower. A carrier spreads over the cell if its mean weight on the outer half of the atoms is over 60% of that on all. A charge that is only such a carrier isn't counted, and a method that doesn't hold a charge has no value for its levels. A defect that is positive at mid-gap acts as a donor, and one that is negative as an acceptor, while a neutral one may still be a deep trap. There two charges are given where a level lies within 0.1 eV, and a neutral defect's spread carrier counts as given up. The screening length is 2π times the in-plane polarisability. One-electron levels are Kohn–Sham eigenvalues above that method's valence band, aligned by the far atoms with no charge correction. They're among the ten bands on either side of the last filled one, less those that spread over the cell. Without spin or spin–orbit coupling each holds two electrons. HSE06's solid reservoirs have r²SCAN+rVV10's cells, which are scaled to its own minimum unless they hold layers, chains or molecules. In a limit that is rich in one of the host's elements, the monolayer sets the other's, and no further compound is considered. A method in which the monolayer is unstable against its elements has no such limits. Heights count from the bent sheet, and nearest atoms are in Å from the defect's middle, with z along the normal. Moments are Hirshfeld's. A small v is a vacancy.", "notes": ["In HSE06 and r²SCAN+rVV10 neutral W_i is metastable, since the same atoms are lower as another defect, which is described at the end. No barrier between them was calculated, and no other neutral value is of that form.", "This interstitial is highly metastable, and pushes one of the host's atoms off its site at only some charges. Each form is the lowest that stayed inside the sheet, so its levels and its stable and mid-gap charges may join different centres, and depend on which forms count.", "In the screened hybrid the charge +2 is stable over less than 0.15 eV, which is within the method's error."], "host_values": {"lattice_constants_Å": {"HSE06": [3.221], "r²SCAN+rVV10": [3.233], "rev-vdW-DF2": [3.238]}, "bonds_in_HSE06_Å": {"W–Se": [2.51]}, "band_gap_eV": {"HSE06": 2.15, "screened hybrid": 2.67, "r²SCAN+rVV10": 1.77, "rev-vdW-DF2": 1.55, "r²SCAN+rVV10 with spin–orbit coupling": 1.42}, "valence_band_from_the_vacuum_eV": {"HSE06": -5.4, "screened hybrid": -5.7, "r²SCAN+rVV10": -5.26, "rev-vdW-DF2": -5.24, "r²SCAN+rVV10 with spin–orbit coupling": -5.03}, "static_screening_length_in_r²SCAN+rVV10_Å": 43.5, "formation_energy_eV_per_formula_unit": {"HSE06": -1.9, "r²SCAN+rVV10": -1.58, "rev-vdW-DF2": -1.44}}, "formation_energy_when_neutral_eV": {"caution": "Some of these results are doubtful; see the notes after them.", "from bcc W": {"HSE06": 6.86, "r²SCAN+rVV10": 6.73, "rev-vdW-DF2": 6.38}, "W-rich": {"HSE06": 6.86, "r²SCAN+rVV10": 6.73, "rev-vdW-DF2": 6.38}, "Se-rich": {"HSE06": 8.77, "r²SCAN+rVV10": 8.31, "rev-vdW-DF2": 7.82}, "notes_on_the_results": {"caution": ["At the charge 0 the same atoms were 2.9 eV lower as another defect, in HSE06, which isn't counted."]}}, "energy_released_as_the_free_neutral_atom_joins_the_sheet_eV": {"HSE06": 0.8, "r²SCAN+rVV10": 1.63, "rev-vdW-DF2": 2.35}, "charge_with_the_Fermi_level_at_mid_gap": {"HSE06": "0", "screened hybrid": "0", "r²SCAN+rVV10": "0", "rev-vdW-DF2": "0"}, "charges_stable_within_the_gap": {"HSE06": [1, 0], "screened hybrid": [2, 1, 0, -1]}, "charge_transition_levels": [{"transition": "(+2/+1)", "caution": "Some of these results are doubtful; see the notes after them.", "from_the_vacuum_eV": {"HSE06": -5.46, "screened hybrid": -5.61, "r²SCAN+rVV10": -5.5, "rev-vdW-DF2": -5.72, "r²SCAN+rVV10 with spin–orbit coupling": -5.45}, "above_the_valence_band_eV": {"HSE06": -0.05, "screened hybrid": 0.09, "r²SCAN+rVV10": -0.24, "rev-vdW-DF2": -0.48, "r²SCAN+rVV10 with spin–orbit coupling": -0.42}, "below_the_conduction_band_eV": {"HSE06": 2.2, "screened hybrid": 2.58, "r²SCAN+rVV10": 2.0, "rev-vdW-DF2": 2.03, "r²SCAN+rVV10 with spin–orbit coupling": 1.84}, "notes_on_the_results": {"caution": ["At the charge +2 the same atoms were 1.9 eV lower as another defect, in r²SCAN+rVV10's rough search, which isn't counted."]}}, {"transition": "(+1/0)", "caution": "Some of these results are doubtful; see the notes after them.", "from_the_vacuum_eV": {"HSE06": -5.23, "screened hybrid": -5.23, "r²SCAN+rVV10": -5.21, "rev-vdW-DF2": -5.24, "r²SCAN+rVV10 with spin–orbit coupling": -5.1}, "above_the_valence_band_eV": {"HSE06": 0.18, "screened hybrid": 0.47, "r²SCAN+rVV10": 0.05, "rev-vdW-DF2": 0.0, "r²SCAN+rVV10 with spin–orbit coupling": -0.08}, "below_the_conduction_band_eV": {"HSE06": 1.97, "screened hybrid": 2.2, "r²SCAN+rVV10": 1.72, "rev-vdW-DF2": 1.55, "r²SCAN+rVV10 with spin–orbit coupling": 1.5}, "notes_on_the_results": {"caution": ["At the charge 0 the same atoms were 2.9 eV lower as another defect, in HSE06, which isn't counted."]}}, {"transition": "(0/-1)", "caution": "Some of these results are doubtful; see the notes after them.", "from_the_vacuum_eV": {"HSE06": -3.22, "screened hybrid": -3.31, "r²SCAN+rVV10": -3.38, "rev-vdW-DF2": -3.53, "r²SCAN+rVV10 with spin–orbit coupling": -3.4}, "above_the_valence_band_eV": {"HSE06": 2.18, "screened hybrid": 2.39, "r²SCAN+rVV10": 1.88, "rev-vdW-DF2": 1.71, "r²SCAN+rVV10 with spin–orbit coupling": 1.62}, "below_the_conduction_band_eV": {"HSE06": -0.03, "screened hybrid": 0.27, "r²SCAN+rVV10": -0.12, "rev-vdW-DF2": -0.16, "r²SCAN+rVV10 with spin–orbit coupling": -0.2}, "notes_on_the_results": {"caution": ["At the charge 0 the same atoms were 2.9 eV lower as another defect, in HSE06, which isn't counted. At the charge -1 the same atoms were 3.2 eV lower as another defect, in r²SCAN+rVV10's rough search, which isn't counted."]}}, {"transition": "(-1/-2)", "caution": "Some of these results are doubtful; see the notes after them.", "from_the_vacuum_eV": {"HSE06": -2.79, "screened hybrid": -2.88, "r²SCAN+rVV10": -2.91, "rev-vdW-DF2": -3.02, "r²SCAN+rVV10 with spin–orbit coupling": -2.92}, "above_the_valence_band_eV": {"HSE06": 2.61, "screened hybrid": 2.82, "r²SCAN+rVV10": 2.35, "rev-vdW-DF2": 2.21, "r²SCAN+rVV10 with spin–orbit coupling": 2.1}, "below_the_conduction_band_eV": {"HSE06": -0.46, "screened hybrid": -0.16, "r²SCAN+rVV10": -0.59, "rev-vdW-DF2": -0.67, "r²SCAN+rVV10 with spin–orbit coupling": -0.68}, "notes_on_the_results": {"caution": ["At the charge -1 the same atoms were 3.2 eV lower as another defect, in r²SCAN+rVV10's rough search, which isn't counted. At the charge -2 the same atoms were 2.8 eV lower as another defect, in r²SCAN+rVV10's rough search, which isn't counted."]}}], "agreement_of_the_methods": "HSE06, r²SCAN+rVV10 and rev-vdW-DF2 agree on the sign of the formation energy from the elements, and span 0.48 eV, or 7% of the largest. HSE06, screened hybrid, r²SCAN+rVV10 and rev-vdW-DF2 agree on its charge at mid-gap. From the vacuum, the 4 functionals' (+2/+1) levels span 0.26 eV, or 12% of HSE06's gap. From the vacuum, the 4 functionals' (+1/0) levels span 0.03 eV, or 1% of HSE06's gap. From the vacuum, the 4 functionals' (0/-1) levels span 0.31 eV, or 14% of HSE06's gap. From the vacuum, the 4 functionals' (-1/-2) levels span 0.23 eV, or 11% of HSE06's gap.", "states": [{"charge": 2, "method": "HSE06", "net_spin_μB": 0, "structure": "One W lies in the sheet's middle plane, in a hollow, with 6 W at 2.41 (×3) and 3.80 (×3) Å and 6 Se at 2.53 Å. Of the host's atoms, these have drawn together: W–W from 3.22 to 2.83 Å (×3) and W–W from 3.22 to 2.84 Å (×3).", "Bader_charges_e": ["W +0.89"], "one_electron_levels_in_the_gap_eV": {"HSE06": ["1.47: empty, 64% on W, 36% on Se", "1.72 (×2): empty, 71% on W, 29% on Se", "1.84 (×2): empty, 56% on W, 44% on Se"], "r²SCAN+rVV10 with spin–orbit coupling": ["0.88 (×2): empty", "1.02 (×2): empty", "1.11 (×2): empty", "1.21 (×4): empty", "1.36 (×2): empty"]}, "charge_correction_eV": 3.08, "nearest_atoms": ["W 0.00 0.00 0.00", "W 0.00 2.41 0.00", "W 2.08 -1.20 0.00", "W -2.08 -1.20 0.00", "Se 1.65 0.95 1.66", "Se 1.65 0.95 -1.66", "Se 0.00 -1.91 1.66", "Se 0.00 -1.91 -1.66", "Se -1.66 0.95 1.66", "Se -1.65 0.95 -1.66", "W 3.29 1.90 0.00", "W 0.00 -3.80 0.00", "W -3.29 1.90 0.00"], "next_states_found": [{"higher_by_eV": {"HSE06": 0.58}, "net_spin_μB": 2, "structure": "One W lies 1.17 Å along the normal from a site of W, with 7 W at 2.32, 3.40 (×5) and 3.41 Å and 3 Se at 2.37 Å. From it, that site's other neighbours are 3 Se at 3.88 Å. One W lies 1.15 Å along the normal from a site of W, with 7 W at 2.32, 3.39 (×4) and 3.40 (×2) Å and 3 Se at 2.37 Å."}]}, {"charge": 1, "method": "HSE06", "net_spin_μB": 1, "structure": "One W lies 1.15 Å along the normal and 0.05 Å sideways from a site of W, with 7 W at 2.29, 3.38 (×2), 3.40 (×2) and 3.43 (×2) Å and 3 Se at 2.38 Å. From it, that site's other neighbours are 3 Se at 3.84 (×2) and 3.86 Å. One W lies 1.14 Å along the normal from a site of W, with 7 W at 2.29, 3.38 (×2), 3.40 (×2) and 3.43 (×2) Å and 3 Se at 2.38 Å.", "largest_moments_μB": ["W 0.15", "W 0.15", "W 0.14", "W 0.12", "W 0.06"], "Bader_charges_e": ["W +0.88", "W +0.88"], "one_electron_levels_in_the_gap_eV": {"HSE06": ["0.21 (×2): up, filled, 70% on W, 30% on Se", "1.82: up, empty, 74% on W, 26% on Se", "1.90: up, empty, 74% on W, 26% on Se", "0.22: down, filled, 71% on W, 29% on Se", "0.68: down, empty, 69% on W, 31% on Se", "1.97: down, empty, 74% on W, 26% on Se", "2.11: down, empty, 73% on W, 27% on Se"], "r²SCAN+rVV10 with spin–orbit coupling": ["0.18: filled", "0.28: empty", "1.23: empty", "1.32 (×3): empty", "1.35: empty"]}, "charge_correction_eV": 0.77, "nearest_atoms": ["W 0.00 0.00 -1.14", "W 0.00 0.00 1.15", "Se -0.02 2.20 -2.02", "Se -0.02 2.20 2.02", "Se 1.89 -1.16 2.00", "Se 1.89 -1.16 -2.00", "Se -1.90 -1.15 -1.99", "Se -1.90 -1.15 1.99", "W -3.20 -0.10 0.00", "W 3.18 -0.13 0.00", "W -1.62 -2.80 0.00", "W 1.60 -2.81 0.00", "W 1.52 2.80 0.00", "W -1.56 2.79 0.00", "Se 3.18 1.81 1.63", "Se 3.18 1.81 -1.63", "Se -3.22 1.82 -1.64", "Se -3.22 1.82 1.64", "Se -0.01 -3.78 -1.66", "Se -0.01 -3.78 1.67"], "next_states_found": [{"higher_by_eV": {"HSE06": 0.41}, "net_spin_μB": 1, "structure": "One W lies in the sheet's middle plane, in a hollow, with 6 W at 2.41 (×3) and 3.80 (×3) Å and 6 Se at 2.52 Å. Of the host's atoms, these have drawn together: W–W from 3.22 to 2.83 Å (×6)."}]}, {"charge": 0, "method": "HSE06", "net_spin_μB": 0, "structure": "One W lies 1.13 Å along the normal from a site of W, with 7 W at 2.25 and 3.41 (×6) Å and 3 Se at 2.38 Å. From it, that site's other neighbours are 3 Se at 3.83 Å. One W lies 1.13 Å along the normal from a site of W, with 7 W at 2.25 and 3.40 (×6) Å and 3 Se at 2.38 Å.", "Bader_charges_e": ["W +0.85", "W +0.85"], "one_electron_levels_in_the_gap_eV": {"HSE06": ["0.36 (×2): filled, 70% on W, 30% on Se"], "r²SCAN+rVV10 with spin–orbit coupling": ["0.02 (×2): filled", "0.28 (×2): filled"]}, "nearest_atoms": ["W 0.00 0.00 -1.13", "W 0.00 0.00 1.13", "Se 0.00 2.22 -1.99", "Se 1.92 -1.11 1.99", "Se 1.92 -1.11 -1.99", "Se -1.93 -1.11 -1.98", "Se 0.00 2.22 1.99", "Se -1.93 -1.11 1.99", "W 1.55 2.81 0.00", "W -3.22 -0.06 0.00", "W 1.65 -2.76 0.00", "W -1.66 -2.76 0.00", "W -1.56 2.81 0.00", "W 3.21 -0.06 0.00", "Se 3.21 1.85 1.65", "Se 3.21 1.85 -1.65", "Se 0.00 -3.71 -1.64", "Se 0.00 -3.71 1.65", "Se -3.22 1.85 -1.65", "Se -3.22 1.86 1.65"]}, {"charge": -1, "method": "HSE06", "net_spin_μB": 1, "structure": "One W lies 1.59 Å from the sheet's middle plane, in line with a site of W along the normal, with 7 W at 2.29, 3.49 (×2) and 3.56 (×4) Å and 3 Se at 2.37 Å. Of the host's atoms, these have drawn apart: Se–W from 2.51 to 3.62 Å and Se–W from 2.51 to 3.66 Å (×2).", "largest_moments_μB": ["W 0.35", "W 0.09", "W 0.09", "W 0.05", "W 0.05"], "Bader_charges_e": ["W +0.86"], "one_electron_levels_in_the_gap_eV": {"HSE06": ["0.07: up, filled, 54% on W, 46% on Se", "0.49: up, filled, 68% on W, 32% on Se", "0.52: up, filled, 69% on W, 31% on Se", "1.42: up, filled, 68% on W, 32% on Se", "0.11: down, filled, 55% on W, 45% on Se", "0.56: down, filled, 68% on W, 32% on Se", "0.62: down, filled, 67% on W, 33% on Se", "1.92: down, empty, 59% on W, 41% on Se"], "r²SCAN+rVV10 with spin–orbit coupling": ["0.17: filled", "0.23: filled", "0.37: filled", "0.41: filled", "1.03: filled", "1.23: empty", "1.37: empty"]}, "charge_correction_eV": 0.78, "nearest_atoms": ["W 0.00 0.00 -1.61", "W 0.00 0.10 0.68", "Se 0.00 2.28 -2.22", "Se 2.00 -1.16 -2.12", "Se -2.00 -1.16 -2.12", "W -1.47 2.75 -0.04", "W 1.47 2.75 -0.04", "W 1.65 -2.77 -0.10", "W -1.65 -2.77 -0.10", "W 3.20 -0.07 -0.06", "W -3.20 -0.07 -0.06", "Se 3.20 1.86 -1.67", "Se -3.20 1.86 -1.67", "Se 0.00 -3.74 -1.74"], "next_states_found": [{"higher_by_eV": {"HSE06": 0.08}, "net_spin_μB": 1, "structure": "One W lies 0.88 Å along the normal and 0.93 Å sideways from a site of W, with 5 Se at 2.41, 2.43, 2.56, 2.63 and 2.72 Å and 5 W at 2.44, 2.67, 2.86, 3.32 and 3.88 Å. From it, that site's other neighbours are 2 Se at 3.78 and 4.30 Å. One W lies 0.76 Å along the normal and 1.00 Å sideways from a site of W, with 6 Se at 2.39, 2.43, 2.71, 2.75, 2.84 and 3.20 Å and 5 W at 2.44, 2.69 (×2), 3.38 and 3.63 Å. The sheet bends by 0.2 Å across the cell."}]}, {"charge": -2, "method": "HSE06", "net_spin_μB": 0, "structure": "One W lies 1.68 Å from the sheet's middle plane, in line with a site of W along the normal, with 7 W at 2.29, 3.52 (×4) and 3.60 (×2) Å and 3 Se at 2.35 and 2.37 (×2) Å. Of the host's atoms, these have drawn together: W–W from 3.22 to 2.73 Å. Of the host's atoms, these have drawn apart: Se–W from 2.51 to 3.56 Å and Se–W from 2.51 to 3.66 Å (×2).", "Bader_charges_e": ["W +0.84"], "one_electron_levels_in_the_gap_eV": {"HSE06": ["0.24: filled, 60% on W, 40% on Se", "0.68 (×2): filled, 64% on W, 36% on Se", "1.21: filled, 66% on W, 34% on Se"], "r²SCAN+rVV10 with spin–orbit coupling": ["0.03 (×2): filled", "0.40 (×2): filled", "0.50 (×2): filled", "0.87 (×2): filled"]}, "charge_correction_eV": 3.14, "nearest_atoms": ["W 0.00 0.00 -1.74", "W 0.00 0.21 0.55", "Se 0.00 2.26 -2.36", "Se 2.05 -1.09 -2.19", "Se -2.05 -1.09 -2.19", "W -1.36 2.76 -0.02", "W 1.36 2.76 -0.02", "W 1.64 -2.69 -0.15", "W -1.64 -2.69 -0.15", "W 3.20 -0.01 -0.09", "W -3.20 -0.01 -0.09", "Se 0.00 -3.68 -1.79", "Se 3.18 1.96 -1.65", "Se -3.18 1.96 -1.65"], "next_states_found": [{"higher_by_eV": {"HSE06": 0.1}, "net_spin_μB": 2, "structure": "One W lies 0.88 Å along the normal and 0.95 Å sideways from a site of W, with 5 Se at 2.39, 2.44, 2.62, 2.71 and 2.77 Å and 5 W at 2.43, 2.73, 2.75, 3.55 and 3.65 Å. From it, that site's other neighbours are 2 Se at 3.59 and 4.43 Å. One W lies 0.88 Å along the normal and 0.95 Å sideways from a site of W, with 5 Se at 2.39, 2.44, 2.62, 2.71 and 2.77 Å and 5 W at 2.43, 2.72, 2.75, 3.55 and 3.65 Å. The sheet bends by 0.2 Å across the cell."}]}], "lowest_neutral_shapes_of_the_search": [{"method": "r²SCAN+rVV10, roughly, in the small cell", "above_the_lowest_eV": 0.0, "net_spin_μB": 0, "structure": "One W lies 1.13 Å along the normal from a site of W, with 7 W at 2.27, 3.40 (×4) and 3.41 (×2) Å and 3 Se at 2.38 Å. From it, that site's other neighbours are 3 Se at 3.84 Å. One W lies 1.13 Å along the normal from a site of W, with 7 W at 2.27, 3.40 (×5) and 3.41 Å and 3 Se at 2.38 Å."}, {"method": "r²SCAN+rVV10, roughly, in the small cell", "above_the_lowest_eV": 0.67, "net_spin_μB": 0, "structure": "One W lies in the sheet's middle plane, in a hollow, with 6 Se at 2.47 (×2), 2.57 (×2) and 2.69 (×2) Å and 5 W at 2.47, 2.51, 2.56, 3.63 and 3.80 Å. One W lies in the sheet's middle plane, in a hollow, with 6 Se at 2.47 (×2), 2.57 (×2) and 2.69 (×2) Å and 5 W at 2.47, 2.51, 2.56, 3.63 and 3.80 Å. A site of W is empty, and around it Se–Se is 3.30 (×2), 3.41 (×2), 3.48 and 3.56 (×4) Å, against 3.23 and 3.38 Å in the perfect sheet. Of the host's atoms, these have drawn together: W–W from 3.23 to 2.86 Å (×2)."}, {"method": "r²SCAN+rVV10, roughly, in the small cell", "above_the_lowest_eV": 1.14, "net_spin_μB": 0, "structure": "One W lies in the sheet's middle plane, in a hollow, with 6 W at 2.41 (×2), 2.43, 3.76, 3.80 and 3.82 Å and 6 Se at 2.52 (×2) and 2.54 (×4) Å. Of the host's atoms, these have drawn together: W–W from 3.23 to 2.69 Å, W–W from 3.23 to 2.71 Å, W–W from 3.23 to 2.72 Å, W–W from 3.23 to 2.76 Å and W–W from 3.23 to 2.81 Å, among others."}, {"method": "r²SCAN+rVV10, roughly, in the small cell", "above_the_lowest_eV": 1.98, "net_spin_μB": 0, "structure": "One W lies 1.17 Å sideways from a site of W, with 5 W at 2.21, 2.49, 2.69, 3.22 and 3.80 Å and 6 Se at 2.44 (×2), 2.66 (×2), 3.05 and 3.07 Å. From it, that site's other neighbours are 2 Se at 3.71 Å. One W lies 1.18 Å sideways from a site of W, with 5 W at 2.21, 2.49, 2.69, 3.22 and 3.80 Å and 6 Se at 2.44 (×2), 2.66 (×2), 3.04 and 3.06 Å."}], "the_same_neutral_atoms_as_another_defect": {"lower_by_eV": {"HSE06": 2.88, "r²SCAN+rVV10": 2.8}, "method": "HSE06", "net_spin_μB": 0, "structure": "One Se lies 2.19 Å outwards and 0.37 Å sideways from a site of Se, with 1 W at 2.28 Å. From it, that site's other neighbours are 3 W at 4.04 and 4.52 (×2) Å. One W lies 0.17 Å outwards and 0.70 Å sideways from a site of Se, with 5 Se at 2.28, 2.58 (×2) and 3.30 (×2) Å and 4 W at 2.59 (×2), 2.98 and 3.51 Å."}, "run_times": ["r²SCAN+rVV10 single point in our DFT code (48 atoms): 22 s on 4 vCPUs (AMD EPYC).", "r²SCAN+rVV10 rough relaxations of the search, up to eight in turn, in our DFT code, 21 runs (49 atoms): 79 to 5,427 s each on 4 vCPUs (AMD EPYC, Intel Xeon).", "relaxations with a learned potential, and not DFT (49 atoms): 9 s on one shared H100.", "relaxations with the learned potential PET-MAD, and not DFT (49 atoms): 155 s on 16 vCPUs (AMD EPYC).", "r²SCAN+rVV10 single point in our DFT code, 7 runs (108 to 109 atoms): 77 to 154 s each on 16 vCPUs (AMD EPYC, Intel Xeon, Intel Xeon 6975P-C).", "r²SCAN+rVV10 relaxation in our DFT code, 14 runs (109 atoms): 84 to 997 s each on 16 vCPUs (AMD EPYC, AMD EPYC 9755, Intel Xeon, Intel Xeon 6975P-C).", "HSE06 single point in our DFT code (108 atoms): 206 s on 16 vCPUs (Intel Xeon).", "HSE06 relaxation in our DFT code, 16 runs (109 atoms): 13 to 37 s each on one H100.", "r²SCAN+rVV10 search for a lower electronic state in our DFT code, 6 runs (109 atoms): 446 to 712 s each on 16 vCPUs (AMD EPYC, Intel Xeon).", "HSE06 search for a lower electronic state in our DFT code, 8 runs (109 atoms): 45 to 83 s each on one H100.", "screened hybrid single point in our DFT code (108 atoms): 26 s on one H100.", "screened hybrid single point with a search for a lower electronic state in our DFT code, 5 runs (109 atoms): 40 to 174 s each on one H100.", "rev-vdW-DF2 single point in our DFT code (108 atoms): 39 s on 16 vCPUs (Intel Xeon).", "rev-vdW-DF2 relaxation with a search for a lower electronic state in our DFT code, 5 runs (109 atoms): 70 to 515 s each on 16 vCPUs (AMD EPYC, Intel Xeon).", "r²SCAN+rVV10 spin–orbit single point in our DFT code (108 atoms): 21 s on one H100.", "r²SCAN+rVV10 spin–orbit single point with a search for a lower electronic state in our DFT code, 5 runs (109 atoms): 23 to 51 s each on one H100."]}